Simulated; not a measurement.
{"formula": "C8H40N4O16P4", "space_group": "P2_1/c", "property": "surface energy and band edges", "of": {"face": "(0 1 1)", "termination": "H (out of 4 H), with CH2 (out of CH3O2) at 0.88 Å, H (out of HN) at 1.11 Å, half a plane of H at 1.57 Å, H at 1.70 Å, C at 1.80 Å, N (out of HN) at 2.03 Å, HO2 (out of CH3O2) at 2.25 Å, 2 H at 2.69 Å, H at 2.86 Å, 3 H (out of 4 H) at 3.05 Å and CO at 3.29 Å beneath it as cut"}, "method": {"name": "r²SCAN+rVV10 on a slab, with HSE06 for the band edges that are marked so", "program": "dft", "known_error": "In our tests on ten faces, ionisation energies were on average 0.4 eV off in HSE06 and 0.8 in r²SCAN, and up to 1.1 and 1.7 too low (MgO), and seven faces' affinities 0.3 and 0.4 eV off on average, and up to 0.9 and 1.2; the surface energy is untested."}, "notes": ["Layers, chains or molecules can stay where the learned potential left them, with forces under the limit, so the outer atoms' moves are unsure.", "The cut isn't flat, but goes round some atoms.", "The cut breaks only hydrogen bonds, 2.3 H···O (1.57 Å) per nm², for the two new faces together.", "The slab is bare and stoichiometric. A learned potential (PET-OMat) chose its cut and starting positions, from which r²SCAN+rVV10 relaxed it, with its middle held. A reconstruction may have been missed.", "The remaining notes are on the crystal's structure and ground state.", "The gap in r²SCAN+rVV10 is typically 20 to 30% too narrow, by our tests."], "caution": "Some of these results are doubtful; see the notes after them.", "values": {"surface_energy_J_per_m2": 0.21, "ionisation_energy_eV": 6.14, "electron_affinity_eV": -0.39, "ionisation_energy_hse06_eV": 6.95, "electron_affinity_hse06_eV": -0.85, "tensile_surface_stress_averaged_over_directions_N_per_m": 0.0, "outer_atoms_move_out_from_slab_middle_A": {"H": 0.04}}, "structure": {"cell": {"a": 6.754, "b": 9.06, "c": 9.445, "beta": 92.67}, "sites": [["C", "4e", 0.2064, 0.1433, 0.7468], ["C", "4e", 0.273, 0.1118, 0.355], ["H", "2a", 0, 0, 0], ["H", "2b", 0.5, 0, 0], ["H", "4e", 0.0499, 0.1484, 0.7689], ["H", "4e", 0.1216, 0.1115, 0.3903], ["H", "4e", 0.1907, 0.157, 0.1472], ["H", "4e", 0.2269, 0.079, 0.6513], ["H", "4e", 0.2607, 0.7048, 0.1865], ["H", "4e", 0.29, 0.0939, 0.8355], ["H", "4e", 0.3194, 0.0002, 0.3294], ["H", "4e", 0.3737, 0.1584, 0.4365], ["H", "4e", 0.4252, 0.2091, 0.1929], ["P", "4e", 0.2449, 0.6803, 0.4806], ["O", "4e", 0.0328, 0.6193, 0.4524], ["O", "4e", 0.231, 0.6827, 0.0829], ["O", "4e", 0.3313, 0.7336, 0.3448], ["O", "4e", 0.3716, 0.5623, 0.5593], ["N", "4e", 0.2801, 0.2048, 0.2262]], "relaxed_in": "r²SCAN+rVV10", "starting_structure": "a calculated one from the Materials Project", "slab": {"atoms": 216, "thickness_A": 19.6, "surface_cell": {"a": 6.75, "b": 13.09, "gamma": 88.1}}}, "ground_state": {"method": "r²SCAN+rVV10", "program": "dft", "energy_above_hull_meV_per_atom": 60, "magnetic_order": "none"}, "notes_on_the_results": {"notes": ["The slab's lowest empty level lies 0.7 eV below the crystal's conduction band. It isn't counted as a state of the face, since it is bound by under 0.7 eV, if at all, and so probably spreads into the vacuum.", "The gap is wider than any in our tests, so the band edges may be off by more than in those."]}, "run_times": {"this_property": ["The learned potential PET-OMat, first guess at the structure, which DFT may not use (72 atoms): 19 s on 4 vCPUs (Intel Xeon).", "The learned potential PET-OMat, screening and relaxations of candidate slabs, 6 runs: from 10 s (at most 128 atoms) to 26 min (at most 200 atoms, 6 faces) on 16 vCPUs, summing to 45 min.", "r²SCAN+rVV10 relaxation in a fixed cell, 6 runs (6 k-points, cell with vacuum): from 37 s (144 atoms, 9 steps) to 2.4 min (216 atoms, 16 steps) on 16 vCPUs (AMD EPYC), summing to 6.7 min.", "r²SCAN+rVV10 single point, 12 runs: from 6 s (72 atoms, 3×3×3 k-mesh) to 47 s (216 atoms, 9 k-points, cell with vacuum) on 16 vCPUs, summing to 4.6 min.", "r²SCAN+rVV10 single point with band energies, 5 runs: from 6 s (72 atoms, 12 k-points, bands at 1 k-point) to 82 s (216 atoms, 6 k-points, bands at 17 k-points, cell with vacuum) on 16 vCPUs, summing to 4.1 min.", "HSE06 single point with band energies (72 atoms, 12 k-points, bands at 1 k-point): 20 s on 16 vCPUs (AMD EPYC).", "HSE06 single point, 3 runs (144 atoms, cell with vacuum): from 36 s (2 k-points) to 3.4 min (4 k-points) on 16 vCPUs, summing to 4.9 min.", "Together these used 18 vCPU-hours.", "These runs were for 3 cuts of its faces together."]}}